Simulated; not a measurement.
{"formula": "Sr2Pd4Al3", "space_group": "Cmce", "property": "Bader charges", "method": {"name": "r²SCAN, with Bader's analysis of the density", "program": "our DFT code", "known_error": "In our tests on over 100 crystals, our DFT code's and VASP's mean charges of an element differed by 0.01 e in the median, and by about 0.3 e at most, in perchlorates, where our DFT code's match a calculation with all the electrons."}, "notes": ["Sites are numbered by element in the order of the structure's list, and are given only where an element's atoms differ by 0.05 e or more.", "A Bader charge is not an oxidation state: in a salt it's usually smaller, and in an alloy it also counts how the atoms share the space.", "Our own script averages the atoms' charges, and gives any maximum of the density on a bond between two like atoms of a non-metal or metalloid to those atoms.", "Electrons between the atoms, as in an electride, count as an atom's unless the density has a maximum there."], "structure": {"cell": {"a": 5.78, "b": 15.9, "c": 7.592}, "sites": [["Sr", "8f", 0, 0.1066, 0.4113], ["Pd", "8e", 0.25, 0.4342, 0.25], ["Pd", "8f", 0, 0.1867, 0.0159], ["Al", "4a", 0, 0, 0], ["Al", "8e", 0.25, 0.2735, 0.25]], "relaxed_in": "r²SCAN", "starting_structure": "a calculated one from the Alexandria database"}, "values": {"mean_charges_e": {"Sr": 1.33, "Pd": -1.61, "Al": 1.26}, "charges_of_unlike_sites_e": {"Pd1": -1.42, "Pd2": -1.81, "Al1": 1.09, "Al2": 1.35}, "mean_basin_volumes_Å3": {"Sr": 17.6, "Pd": 26.4, "Al": 11.2}}, "ground_state": {"method": "r²SCAN", "program": "our DFT code", "energy_above_hull_meV_per_atom": 62, "magnetic_order": "none"}, "run_times": {"this_property": ["Our DFT code, r²SCAN single point with Bader charges (18 atoms, 320 k-points): 31 s on 16 vCPUs (Intel Xeon)."]}}